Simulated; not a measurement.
{"formula": "ZnInAlTe4", "space_group": "I-4", "property": "effective masses", "method": {"name": "r²SCAN+rVV10 without spin–orbit coupling or phonons, as the bare bands' conductivity masses, averaged over each edge's carriers at 300 K", "program": "The DFT code and BoltzTraP2 26.3.1", "known_error": "In our tests against HSE06 with spin–orbit coupling, r²SCAN's mean masses were 8% off for the electrons of 12 semiconductors and 13% off for the holes of nine, which were mostly too light."}, "notes": ["A carrier's mass is the harmonic mean over directions.", "The distance to the next band is the least at one k-point, among the states within 0.1 eV of the edge.", "Spin–orbit coupling on its heavy atoms can change the masses markedly.", "Spin–orbit coupling splits a degenerate valence top, and can make the holes' density-of-states mass lighter.", "Coordinates of k are in the reciprocal axes of the conventional cell.", "The remaining notes are on the crystal's structure and ground state.", "The gap in r²SCAN+rVV10 is typically 20 to 30% too narrow, by our tests.", "With spin–orbit coupling a gap in r²SCAN+rVV10 is usually too narrow, so it needn't be nearer the real one than the gap without."], "structure": {"cell": {"a": 6.027, "c": 12.259}, "sites": [["Zn", "2a", 0, 0, 0], ["In", "2c", 0, 0.5, 0.25], ["Al", "2b", 0, 0, 0.5], ["Te", "8g", 0.2211, 0.2749, 0.627]], "relaxed_in": "r²SCAN+rVV10", "starting_structure": "a calculated one from the Open Quantum Materials Database"}, "values": {"electron_mass_mₑ": 0.41, "electron_masses_by_direction_mₑ": {"in the ab plane": 0.35, "along c": 0.61}, "electron_density_of_states_mass_mₑ": 0.4, "effective_density_of_conduction_states_at_300_K_per_cm3": 6.3e+18, "conduction_bottom_at": "zone-boundary point k = (0, 0, 1)", "distance_to_the_next_conduction_band_eV": 0.65, "hole_mass_mₑ": 0.54, "hole_masses_by_direction_mₑ": {"in the ab plane": 0.5, "along c": 0.64}, "hole_density_of_states_mass_mₑ": 1.6, "effective_density_of_valence_states_at_300_K_per_cm3": 5.1e+19, "valence_top_at": "Γ", "distance_to_the_next_valence_band_eV": 0.0}, "ground_state": {"method": "r²SCAN+rVV10", "program": "dft", "energy_above_hull_meV_per_atom": 1, "magnetic_order": "none"}, "notes_on_the_results": {"notes": ["Two bands meet at the valence top."]}, "run_times": {"this_property": ["r²SCAN+rVV10 single point with band energies (7 atoms, 4×4×4 k-mesh, bands at 39 k-points): 15 s on 4 vCPUs (AMD EPYC).", "r²SCAN+rVV10 single point with band energies, 5 runs (7 atoms, 4×4×4 k-mesh): from 12 s (bands at 258 k-points) to 17 s (bands at 320 k-points) on 16 vCPUs (AMD EPYC), summing to 71 s.", "BoltzTraP2, band interpolation and Boltzmann transport (7 atoms, 4 bands, 756 irreducible k-points): 26 s on 4 vCPUs (AMD EPYC).", "Together these used 22 vCPU-minutes."]}}